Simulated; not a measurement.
{"step": "cyclo[CCHCHCHCHCH]* → cyclo[CCCHCHCHCH]* + H*", "face": "TiSi(210)", "about": "Part of a network of reactions for the thermal atomic layer deposition of TiSi on itself. The slab was cut from the crystal at rev-vdW-DF2's lattice (a = 6.520, b = 3.632, c = 4.994 Å), and is 8.2 Å thick, with its lowest 56% of atoms held and Si outermost. In rev-vdW-DF2 it had the lowest surface energy of 38 endings of 9 low-index faces that aren't polar, each in its smallest cell, at chemical potentials midway between those of the film's equilibria with its two neighbouring solids. In rev-vdW-DF2's tests of this slab with Cl, CO and an adatom, a finer k-mesh than the energies' moved an energy of adsorption by up to 0.005 eV (0.3%), a wider cell (where the site was the same) by 0.006 eV (0.4%), and more held layers by 0.03 eV (1.6%), where the percentages are of those energies' mean size.", "method": "Plane-wave PAW DFT in our DFT code. rev-vdW-DF2 made the structures and vibrations, from starts that learned potentials proposed, and r²SCAN+rVV10, optB88-vdW and RPBE are single points on those structures. optB88-vdW is close kin to rev-vdW-DF2, so their agreement shows little, and RPBE has no dispersion, so it binds large fragments too weakly. A star marks what is adsorbed. Each fragment is alone in its cell on a clean face, where a film that grows is crowded and rough. Energies are electronic, with no zero-point energy unless they say so. The slab is Ti32Si32, with its lowest 36 atoms held, in a cell of 0.97 nm² by 25 Å, with a dipole correction. Its k-mesh is 2×2 shifted for structures and 3×3 shifted for energies, which are extrapolated from a Gaussian smearing of 0.2 eV. Each energy had a search for lower electronic states. rev-vdW-DF2's also tested for a magnet, and the other methods have spin only where it found one. Wavenumbers are with the slab held still, so by the reduced mass the stretch of a bond to one of its atoms is too low, by up to about half where that atom is much the lighter. Reactants and products are each at their lowest found, and apart, from runs that aren't among those timed here. Atoms count as bonded within 1.22 times the sum of their covalent radii plus 0.1 Å, and hollows of different stacking aren't told apart.", "search": "The learned potential PET-MAD began 18 scans and 40 guesses with the bonds half made, and refined the lowest, which it also tried at 24 other places. Another learned potential climbed from 32 copies of the lowest tops. DFT tried 4 of the lowest paths, and a lower one may exist. Moves between sites and conformers are taken to be faster than the step. One calculator jumped between all these structures, which is the likely cause of any warning on its trajectory's energy.", "known_errors": ["Against 15 barriers of small molecules on Ru, Rh, Ir and NiAl, derived from measurements (three are those of functionals that match molecular beams, one of them RPBE), the mean absolute error was 0.41 eV (46% of the mean size) in rev-vdW-DF2, 0.50 (55%) in r²SCAN+rVV10, 0.35 (39%) in optB88-vdW and 0.16 (18%) in RPBE. On average rev-vdW-DF2 put the 7 from the gas 0.56 eV (77%) too low, the 5 splittings on the surface 0.29 eV (31%) too low and the 3 recombinations 0.28 eV (22%) too high. In rev-vdW-DF2, 29 differences between them of over 0.2 eV (0.87 on average) were 58% off, and 86% had the right sign. So rev-vdW-DF2 missed our pass mark (0.2 eV and 25%, with differences under 50% off and 85% right in sign). RPBE met it. Trends between faces are barely tested. No measured case had a halogen, a precursor or a large ligand, or was on Mo or a silicide.", "A random 162 steps were searched again on PET-MAD alone, about three times as hard and from another seed. In rev-vdW-DF2 its top was over 0.1 eV lower (about 14% of a typical barrier) in 24, and that much higher in 11. Only 10 of the lower ones were converged saddles that lead to the products, and those were at most 0.5 eV lower.", "As a test of the program alone, VASP made r²SCAN+rVV10 single points on the same structures for 1099 steps of smaller fragments without spin. Its barriers differed from our DFT code's by a mean 0.004 eV (0.6% of their mean size), and by at most 0.03."], "outcome": "The top is a saddle that was converged on DFT's forces, with a negative curvature along its mode. DFT relaxations from its two sides gave the structures before and after it. Those could stop at 0.05 eV/Å, so either may be a shelf and no true minimum.", "top_above_the_reactants_eV": {"rev-vdW-DF2": 0.97, "r²SCAN+rVV10": 1.06, "optB88-vdW": 1.01, "RPBE": 0.95, "range": "0.11 eV, 11% of their mean size (0.09 eV without RPBE)"}, "reaction_energy_eV": {"rev-vdW-DF2": 0.36, "r²SCAN+rVV10": 0.41, "optB88-vdW": 0.44, "RPBE": 0.45, "range": "0.09 eV, 22% of their mean size (0.08 eV without RPBE)", "signs": "agree"}, "rates": {"about": "By transition-state theory, at kT/h over the highest in free energy of the top and the two sides, with no tunnelling, diffusion or count of equivalent paths. Where two fragments meet, a constant is per site, and is to be multiplied by both coverages. The adsorbate's atoms vibrate harmonically on a rigid slab, with imaginary modes and those under 50 cm⁻¹ raised to that, which understates the entropy of what is loosely bound.", "°C": [200, 300, 400], "forward": {"rev-vdW-DF2_zero_point_change_to_the_top_eV": -0.17, "rev-vdW-DF2_prefactor_over_the_top_at_300_°C_per_s": "8.9e+12", "log10_rate_constant_per_s": {"rev-vdW-DF2": [4.4, 6.0, 7.1], "r²SCAN+rVV10": [3.4, 5.1, 6.4], "optB88-vdW": [4.0, 5.6, 6.7], "RPBE": [4.6, 6.1, 7.2], "range": [1.2, 1.0, 0.8], "range_without_RPBE": [1.0, 0.9, 0.7]}}, "backward": {"rev-vdW-DF2_zero_point_change_to_the_top_eV": -0.03, "rev-vdW-DF2_prefactor_over_the_top_at_300_°C_per_s": "1.0e+13", "log10_rate_constant_per_s": {"rev-vdW-DF2": [6.8, 8.0, 8.8], "r²SCAN+rVV10": [6.3, 7.6, 8.4], "optB88-vdW": [7.2, 8.3, 9.0], "RPBE": [8.0, 8.9, 9.5], "range": [1.7, 1.3, 1.1], "range_without_RPBE": [0.9, 0.7, 0.6]}}}, "in_rev-vdW-DF2": {"apart": {"cyclo[CCHCHCHCHCH]*": "C to 1 Si and 1 Ti; C to 1 Ti", "cyclo[CCCHCHCHCH]*": "C to 1 Si and 2 Ti (×2)", "H*": "H to 1 Si and 2 Ti"}, "along_the_path": {"before": {"eV_against_the_top_on_the_structures_mesh": -0.98, "parting_C2–H3_Å": 1.09, "bonded": "C to 1 Si and 1 Ti; C to 1 Ti"}, "top": {"eV_against_the_top_on_the_structures_mesh": 0.0, "parting_C2–H3_Å": 1.68, "bonded": "C to 1 Si and 1 Ti; C to 1 Ti; H to 1 Ti"}, "after": {"eV_against_the_top_on_the_structures_mesh": -0.44, "parting_C2–H3_Å": 2.61, "bonded": "C to 1 Si and 1 Ti; C to 2 Ti; H to 1 Si and 2 Ti"}}, "at_the_top": {"bonds_to_the_slab_Å": {"C1–Si(s)": [1.89], "C1–Ti(s)": [2.33], "C2–Ti(s)": [2.22], "H3–Ti(s)": [1.81]}, "own_bonds_Å": {"C1–C2": 1.42, "C2–C4": 1.42, "C4–C6": 1.39, "C6–C8": 1.41, "C1–C10": 1.42, "C8–C10": 1.39}, "bader_charge_e": -1.4, "bader_charges_e": {"C1": -0.84, "C2": -0.34, "C4": -0.02, "C6": -0.01, "C8": -0.02, "C10": -0.04}, "work_function_eV": {"clean": 4.59, "with_it": 4.05}, "d_band_centre_of_the_bonded_atoms_when_clean_eV": 1.05, "largest_move_of_a_slab_atom_Å": 0.31, "wavenumbers_cm-1": "997i 66 87 122 202 224 251 395 443 558 615 650 698 717 837 927 957 963 1004 1023 1098 1150 1193 1295 1379 1391 1492 1508 1544 3031 3051 3076 3097", "structure_Å": "C1 0.00 0.00 1.41; C2 0.47 -1.33 1.25; H3 2.08 -1.26 0.75; C4 0.24 -2.23 2.33; H5 0.61 -3.25 2.28; C6 -0.46 -1.82 3.46; H7 -0.64 -2.54 4.26; C8 -0.98 -0.52 3.57; H9 -1.55 -0.22 4.45; C10 -0.75 0.40 2.55; H11 -1.13 1.42 2.62; Ti(s) -1.56 -0.39 -0.29; Si(s) 0.52 1.18 0.03; Ti(s) 1.25 -1.71 -0.80"}}, "run_times": ["a search for a fragment's poses with the learned potential PET-MAD (75 atoms): 887 s on 16 vCPUs (Intel Xeon).", "a search for a step's saddles with the learned potential PET-MAD (75 atoms): 566 s on 16 vCPUs (AMD EPYC).", "rev-vdW-DF2 search for a saddle and its ends in our DFT code, with the learned potential PET-MAD choosing the steps, 2 runs (75 atoms): 619 to 774 s each on 16 vCPUs (AMD EPYC, Intel Xeon).", "rev-vdW-DF2 relaxation of a slab in our DFT code (64 atoms): 52 s on 16 vCPUs (Intel Xeon).", "rev-vdW-DF2 single point on a slab in our DFT code, with a search for lower electronic states, 3 runs (64 to 75 atoms): 60 to 247 s each on 16 vCPUs (AMD EPYC, Intel Xeon).", "r²SCAN+rVV10 single point on a slab in our DFT code, with a search for lower electronic states, 2 runs (64 to 75 atoms): 252 to 346 s each on 16 vCPUs (Intel Xeon).", "optB88-vdW single point on a slab in our DFT code, with a search for lower electronic states, 2 runs (64 to 75 atoms): 52 to 72 s each on 16 vCPUs (AMD EPYC, Intel Xeon).", "RPBE single point on a slab in our DFT code, with a search for lower electronic states, 2 runs (64 to 75 atoms): 26 to 32 s each on 16 vCPUs (AMD EPYC, Intel Xeon).", "searches for saddles and their ends with a learned potential, and not DFT (75 atoms): 16 s on one shared H100.", "rev-vdW-DF2 force constants of an adsorbate by finite differences in our DFT code, 2 runs (75 atoms): 451 to 657 s each on 16 vCPUs (Intel Xeon)."]}